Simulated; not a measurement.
{"reaction": "Cr(CO)5(NCMe) → Cr(CO)5 + MeCN", "what": "Loss of NCMe from (acetonitrile)pentacarbonylchromium as a neutral molecule, in the gas", "ligands": {"CO": "carbonyl", "NCMe": "acetonitrile"}, "about": "Each species is calculated as one uncharged molecule in vacuum, in its lowest form found, whatever its form in a real solid, liquid or vapour. Molecules are chosen to fill series, and some have never been made.", "series": ["Loss of NCMe from M(CO)5(NCMe) as a neutral molecule, in the gas", "Loss of L from Cr(CO)5L as a neutral molecule, in the gas"], "method": {"program": "The DFT code, in Gaussian basis sets, with all electrons and scalar relativity (X2C).", "structures": "Shapes, conformers and spins were searched with the learned potential OrbMol-v2. The lowest few of each spin were then relaxed in PBE0-D3(BJ), which also gave the harmonic vibrations. That used x2c-TZVPPall on C and H, and the energies' basis on other atoms.", "energies": "Single points on those structures, each with a search for lower electronic states, in x2c-TZVPPall (quadruple zeta from K on) with added diffuse functions, and with no counterpoise correction. Open shells are unrestricted, and so is a singlet where that lowers it. Each species has the spin that is lowest in ωB97M-V, which is the main method. ωB97M(2) is a double hybrid. Its second-order term can fail badly for a partly filled d shell, above all in the first row.", "CCSD(T)": "On restricted Hartree–Fock orbitals, in x2c-TZVPPall, plus MP2's change on going to x2c-QZVPPall with added diffuse functions. Hf to Hg instead have cc-pwCVTZ-PP and cc-pwCVQZ-PP, with core potentials. The valence is correlated, with any shells just under it, and the rest is frozen. It isn't extrapolated to a complete basis.", "thermal_terms": "An ideal gas at 1 bar, of rigid rotors with PBE0-D3(BJ)'s unscaled harmonic vibrations. The entropy of modes under about 100 cm⁻¹ is damped by Grimme's formula. Only one conformer counts, so entropies and free energies of floppy molecules are rough. All the methods share these terms, and the spin–orbit shift.", "charges_and_bond_orders": "Intrinsic charges and spin populations come from the DFT code's own form of intrinsic atomic orbitals, and bond orders are Wiberg–Mayer indices in similar orbitals.", "spin_orbit_coupling": "Only degenerate radicals' first-order lowering is counted, from their PBE0 orbitals, or for a free atom from the DFT code's built-in PBE atom."}, "check_against_measurements": "On 25 measured binding enthalpies of neutral ligands (mostly CO on transition metals, and amines and ethers on group 13), ωB97M-V is off by a mean of 13 kJ/mol (12%), and misses the marks that were set beforehand. Its changes between like molecules are 52% off, and 23 of the 27 clear ones have the right sign. The other methods' mean errors are PBE0-D3(BJ) 14% (a miss), r²SCAN-D4 17% (a miss), ωB97M(2) 27% (a miss), CCSD(T) 9.9% on 18. CCSD(T)'s leaves out 2 cases with a free Cu atom or opposed spins, withheld by a rule made after this check showed that such values can be far off.", "check_of_the_search": "Of 139 random reactions that were searched again, with 2.5 times the effort and other random starts, 0 of 263 species and 2 of 32 saddles came out over 4 kJ/mol lower. The largest fall in a barrier was 41 kJ/mol (13%). The reaction enthalpies moved by a mean of 0.1 kJ/mol (0.04%). That leaves out 1 whose repeat hadn't ended.", "doubts": ["Some of these results are doubtful; see the notes after them."], "products_less_reactants": {"enthalpy_at_298_K_kJ_per_mol": {"ωB97M-V": 116.7, "PBE0-D3(BJ)": 129.4, "r²SCAN-D4": 133.3, "ωB97M(2)": 141.5, "CCSD(T)": 133.4}, "agreement": "The 5 values agree on its sign. They span 25 kJ/mol, or 21% of ωB97M-V's.", "its_parts_kJ_per_mol": {"ωB97M-V electronic energy": 123.4, "spin–orbit shift": 0.0, "PBE0-D3(BJ) zero-point energy": -6.3, "heating to 298 K": -0.4}, "PBE0-D3(BJ)_entropy_at_298_K_J_per_mol_K": 149, "ωB97M-V_Gibbs_energy_at_1_bar_kJ_per_mol": {"298 K": 72, "500 K": 40, "700 K": 7}, "D3(BJ)_dispersion's_part_of_PBE0's_value_kJ_per_mol": 12.9}, "the_broken_bond_in_PBE0-D3(BJ)": {"ligand": "NCMe", "distances_Å": {"Cr–N": 2.026}, "bond_order": 0.36, "relaxed_force_constant_N_per_m": 138, "ligand's_intrinsic_charge_e": 0.1, "ligand's_Bader_charge_e": -0.02, "electronic_energy_to_part_the_unrelaxed_fragments_kJ_per_mol": 137, "their_relaxation_afterwards_kJ_per_mol": {"the rest": -1, "the ligand": 0}}, "ceilings_on_the_rate": {"method": "A rough ceiling, as no path was searched: the equilibrium constant, times the rate at which the two products would rejoin if every collision of hard spheres 5 Å across did so, and at most kT/h. A barrier to rejoining, a change of spin or the need to line up makes the real rate lower, perhaps by powers of ten. It's the forward rate alone, in the high-pressure limit, so a small molecule at a reactor's pressure can be far slower, and a surface far faster. The rates aren't checked against measurements, and an error of 10 kJ/mol changes one 8-fold at 300 °C. The methods share their entropies, whose error can be tenfold too, and isn't in the spread.", "200 °C": {"log10_of_the_rate_per_s": {"ωB97M-V": 5.0, "PBE0-D3(BJ)": 3.6, "r²SCAN-D4": 3.1, "ωB97M(2)": 2.2, "CCSD(T)": 3.1}, "spread_across_methods_in_powers_of_ten": 2.7, "in_ωB97M-V": {"set_by": "the products' parting", "ΔH_kJ_per_mol": 114, "log10_of_the_prefactor_of_exp(−ΔH/RT)_per_s": 17.6}}, "300 °C": {"log10_of_the_rate_per_s": {"ωB97M-V": 7.3, "PBE0-D3(BJ)": 6.1, "r²SCAN-D4": 5.7, "ωB97M(2)": 5.0, "CCSD(T)": 5.7}, "spread_across_methods_in_powers_of_ten": 2.3, "in_ωB97M-V": {"set_by": "the products' parting", "ΔH_kJ_per_mol": 113, "log10_of_the_prefactor_of_exp(−ΔH/RT)_per_s": 17.6}}, "400 °C": {"log10_of_the_rate_per_s": {"ωB97M-V": 8.8, "PBE0-D3(BJ)": 7.9, "r²SCAN-D4": 7.6, "ωB97M(2)": 6.9, "CCSD(T)": 7.6}, "spread_across_methods_in_powers_of_ten": 1.9, "in_ωB97M-V": {"set_by": "the products' parting", "ΔH_kJ_per_mol": 112, "log10_of_the_prefactor_of_exp(−ΔH/RT)_per_s": 17.5}}}, "species": [{"species": "Cr(CO)5(NCMe)", "name": "(acetonitrile)pentacarbonylchromium", "formula": "C7H3CrNO5", "spin": "singlet", "spins_tried": ["singlet", "triplet", "quintet"], "starts_relaxed": {"by the learned potential": 42, "by DFT, until clearly higher": 3}, "in_PBE0-D3(BJ)": {"bonds_to_the_centre": [{"ligand": "CO", "count": 4, "distances_Å": {"Cr–C": 1.888}, "bond_order": 0.79, "relaxed_force_constant_N_per_m": 233, "ligand's_intrinsic_charge_e": -0.09}, {"ligand": "CO", "count": 1, "distances_Å": {"Cr–C": 1.844}, "bond_order": 0.93, "relaxed_force_constant_N_per_m": 290, "ligand's_intrinsic_charge_e": -0.11}, {"ligand": "NCMe", "count": 1, "distances_Å": {"Cr–N": 2.026}, "bond_order": 0.36, "relaxed_force_constant_N_per_m": 138, "ligand's_intrinsic_charge_e": 0.1}], "angles_degrees": {"C–Cr–C": [89, 90, 178], "C–Cr–N": [91, 180]}, "centre's_charge_e": {"intrinsic": 0.36, "Bader": 1.21}, "dipole_moment_D": 7.56, "highest_filled_level_eV": -6.28, "orbital_gap_eV": 5.08, "zero_point_energy_kJ_per_mol": 238.0, "entropy_at_298_K_J_per_mol_K": 524, "strongest_harmonic_infrared_bands_[cm⁻¹,km/mol]": [[706, 304], [719, 150], [2055, 1028], [2067, 4161], [2175, 162]], "atoms_Å": "Cr 0.000 0.000 0.000; C -1.745 -0.148 0.705; O -2.814 -0.223 1.095; C -0.716 0.646 -1.571; O -1.161 1.048 -2.547; C -0.131 -1.752 -0.691; O -0.225 -2.795 -1.143; C 1.725 0.166 -0.748; O 2.751 0.281 -1.234; C 0.111 1.770 0.647; O 0.162 2.853 1.002; C 1.793 -1.619 3.935; C 1.232 -1.113 2.704; N 0.787 -0.710 1.727; H 2.633 -0.997 4.246; H 2.144 -2.642 3.792; H 1.036 -1.612 4.720"}}, {"species": "Cr(CO)5", "name": "pentacarbonylchromium", "formula": "C5CrO5", "spin": "singlet", "spins_tried": ["singlet", "triplet", "quintet"], "starts_relaxed": {"by the learned potential": 40, "by DFT, until clearly higher": 3}, "in_PBE0-D3(BJ)": {"bonds_to_the_centre": [{"ligand": "CO", "count": 4, "distances_Å": {"Cr–C": 1.893}, "bond_order": 0.79, "relaxed_force_constant_N_per_m": 225, "ligand's_intrinsic_charge_e": -0.07}, {"ligand": "CO", "count": 1, "distances_Å": {"Cr–C": 1.82}, "bond_order": 1.06, "relaxed_force_constant_N_per_m": 303, "ligand's_intrinsic_charge_e": -0.09}], "angles_degrees": {"C–Cr–C": [90, 179]}, "centre's_charge_e": {"intrinsic": 0.38, "Bader": 1.15}, "dipole_moment_D": 2.3, "highest_filled_level_eV": -7.08, "orbital_gap_eV": 3.7, "zero_point_energy_kJ_per_mol": 112.5, "entropy_at_298_K_J_per_mol_K": 430, "strongest_harmonic_infrared_bands_[cm⁻¹,km/mol]": [[463, 109], [682, 174], [701, 89], [2059, 860], [2081, 4323]], "atoms_Å": "Cr 0.000 0.000 0.000; C 1.654 0.601 -0.699; O 2.616 0.977 -1.177; C -0.803 0.420 -1.579; O -1.307 0.685 -2.572; C -1.668 -0.594 0.671; O -2.698 -0.934 1.015; C -0.367 1.746 0.633; O -0.617 2.809 0.955; C 0.353 -1.739 -0.661; O 0.535 -2.766 -1.116"}}, {"species": "MeCN", "name": "acetonitrile", "formula": "C2H3N", "smiles": "CC#N", "spin": "singlet"}], "notes_on_the_results": {"doubts": ["The DFT code warned of Cr(CO)5(NCMe) in CCSD(T) (failed full ci check), so that method's value is less sure."]}, "run_times": ["search over shapes, conformers and spins, with the learned potential OrbMol-v2, 3 runs (6 to 17 atoms): 12 to 143 s each on 4 vCPUs (AMD EPYC).", "PBE0-D3(BJ) relaxations and vibrations, in the DFT code, 2 runs (11 to 17 atoms): 739 to 2,042 s each on 8 vCPUs (AMD EPYC).", "single points in four functionals, with PBE0's charges and bond orders, in the DFT code, 2 runs (11 to 17 atoms): 353 to 358 s each on 8 vCPUs (AMD EPYC).", "PBE0-D3(BJ) relaxations and vibrations, in the DFT code (6 atoms): 22 s on 4 vCPUs (AMD EPYC).", "single points in four functionals, with PBE0's charges and bond orders, in the DFT code (6 atoms): 14 s on 4 vCPUs (AMD EPYC).", "CCSD(T) in a triple-zeta basis, and MP2 in a quadruple-zeta one, in the DFT code (17 atoms): 33 s on one H200.", "CCSD(T) in a triple-zeta basis, and MP2 in a quadruple-zeta one, in the DFT code (11 atoms): 528 s on 16 vCPUs (AMD EPYC).", "CCSD(T) in a triple-zeta basis, and MP2 in a quadruple-zeta one, in the DFT code (6 atoms): 6 s on 4 vCPUs (AMD EPYC).", "PBE0-D3(BJ) single points of the two unrelaxed fragments, in the DFT code (11 atoms): 30 s on 8 vCPUs (AMD EPYC)."]}